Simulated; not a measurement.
{"formula": "DyAuGe", "space_group": "P6_3mc", "property": "Seebeck coefficient against doping and temperature", "of": {"carriers": "electrons"}, "method": {"name": "Boltzmann equation at a constant relaxation time, on r²SCAN's bands with spin–orbit coupling", "program": "VASP 6.6.1 and BoltzTraP2 26.3.1", "known_error": "In our tests on six undoped semimetals at 300 K, it had the wrong sign in four, and missed the measured coefficients by 9 to 177 μV/K. In later tests with our DFT code on ScAs and WSi₂, whose bands overlap by over 1 eV, it had the right signs, and missed their small coefficients by up to 7 μV/K. Our only test on a doped crystal whose bands overlap by over 0.1 eV in r²SCAN was Cu₃SbSe₄, which is really a semiconductor, and there it missed measured coefficients by up to 340 μV/K."}, "notes": ["The bands are VASP's, with its own PAW files, since our DFT code can't give spin–orbit coupling with the PAW files that we made to hold 4f in the core. So their gap without the coupling can differ from the ground state's.", "BoltzTraP2 interpolated the bands from 704 k-points that symmetry leaves distinct, and misses further points near the edges by about 2 meV.", "Each mass is that of one parabolic band with as many electrons and the same conductivity or Seebeck coefficient. Those are of the electrons alone, and count the undoped crystal's own among them.", "The values without an axis are for grains of all orientations side by side.", "While one sign of carrier conducts, the coefficient depends on how the relaxation time changes with energy, and not on its length. The second set of values has scattering in proportion to the density of states, which in doped crystals missed measurements by more, nearly always falling short, and sometimes had the wrong sign. Among undoped semimetals it had the measured sign in CoSi, NbP, NbAs, TaAs and ScAs, but on r²SCAN's bands not in Fe₂VAl.", "Doping only moves the Fermi level in the static crystal's bands, which is crude at 10²¹ per cm³. Phonon drag and polarons are left out, and whether the crystal can be so doped or so heated isn't calculated.", "The remaining notes are on the crystal's structure and ground state.", "Dy is calculated as trivalent, with its 4f electrons held in the core, so their moment and levels are left out. Its PAW file is pslibrary's, regenerated with an added f projector that was set by agreement with VASP.", "The ground state's values with spin–orbit coupling are our DFT code's without it, plus the changes that VASP finds in r²SCAN, since our DFT code can't add it with our PAW files that hold 4f electrons in the core."], "caution": "Some of these results are doubtful; see the notes after them.", "structure": {"cell": {"a": 4.423, "c": 7.336}, "sites": [["Dy", "2a", 0, 0, 0], ["Au", "2b", "1/3", "2/3", 0.2115], ["Ge", "2b", "1/3", "2/3", 0.792]], "relaxed_in": "r²SCAN", "starting_structure": "a calculated one from the Materials Project"}, "values": {"net_doping_per_cm3": [1e+18, 1e+19, 1e+20, 1e+21], "seebeck_coefficient_microvolt_per_K": {"300 K": [-33, -34, -47, -68], "600 K": [-27, -28, -41, -87], "900 K": [-17, -18, -28, -85]}, "seebeck_coefficient_with_scattering_by_density_of_states_microvolt_per_K": {"300 K": [99, 101, 119, 94], "600 K": [57, 58, 69, 122], "900 K": [42, 43, 50, 96]}, "seebeck_coefficient_by_axis_microvolt_per_K": {"a": {"300 K": [-31, -32, -44, -62], "600 K": [-22, -23, -35, -75], "900 K": [-11, -12, -21, -69]}, "c": {"300 K": [-45, -47, -62, -96], "600 K": [-51, -54, -73, -136], "900 K": [-42, -44, -62, -140]}}, "conductivity_over_relaxation_time_1e18_per_ohm_m_s": {"300 K": [26, 26, 28, 49], "600 K": [31, 31, 32, 48], "900 K": [37, 37, 37, 48]}, "conductivity_over_relaxation_time_by_axis_1e18_per_ohm_m_s": {"a": {"300 K": [33, 33, 35, 60], "600 K": [39, 39, 40, 57], "900 K": [45, 45, 45, 56]}, "c": {"300 K": [12, 12, 13, 26], "600 K": [15, 15, 16, 29], "900 K": [20, 21, 21, 32]}}, "undoped_seebeck_coefficient_microvolt_per_K": {"300 K": -33, "600 K": -27, "900 K": -16}, "undoped_seebeck_coefficient_with_scattering_by_density_of_states_microvolt_per_K": {"300 K": 99, "600 K": 57, "900 K": 42}, "undoped_seebeck_coefficient_by_axis_microvolt_per_K": {"a": {"300 K": -31, "600 K": -22, "900 K": -11}, "c": {"300 K": -45, "600 K": -51, "900 K": -41}}, "undoped_conductivity_over_relaxation_time_1e18_per_ohm_m_s": {"300 K": 26, "600 K": 31, "900 K": 37}, "undoped_conductivity_over_relaxation_time_by_axis_1e18_per_ohm_m_s": {"a": {"300 K": 33, "600 K": 39, "900 K": 45}, "c": {"300 K": 12, "600 K": 15, "900 K": 20}}, "undoped_carriers_of_each_sign_per_cm3": {"300 K": 1.6e+20, "600 K": 2.2e+20, "900 K": 3.1e+20}, "fermi_level_above_the_conduction_band_bottom_eV": {"300 K": [0.01, 0.01, 0.02, 0.08], "600 K": [-0.04, -0.04, -0.03, 0.06], "900 K": [-0.1, -0.1, -0.08, 0.02]}, "conductivity_mass_in_electron_masses": {"300 K": [0.85, 0.85, 0.86, 0.95], "600 K": [0.99, 0.99, 1.0, 1.1], "900 K": [1.1, 1.1, 1.1, 1.2]}, "seebeck_mass_in_electron_masses": {"300 K": [4.4, 4.4, 4.5, 4.5], "600 K": [4.1, 4.1, 4.1, 3.9], "900 K": [3.7, 3.7, 3.7, 3.6]}, "highest_power_factor_over_relaxation_time_1e10_W_per_m_K2_s": {"300 K": 22, "600 K": 36, "900 K": 35}, "doping_at_that_power_factor_per_cm3": {"300 K": 1e+21, "600 K": 1e+21, "900 K": 1e+21}, "seebeck_coefficient_at_that_power_factor_microvolt_per_K": {"300 K": -68, "600 K": -87, "900 K": -85}, "overlap_of_these_bands_eV": 0.41}, "ground_state": {"method": "r²SCAN", "program": "our DFT code", "energy_above_hull_meV_per_atom": 0, "magnetic_order_without_4f_moments": "none"}, "notes_on_the_results": {"notes": ["The undoped crystal's own electrons and holes change the coefficient by 10 μV/K or more up to 10²¹ per cm³ at 300 K, up to 10²¹ at 600 K and up to 10²¹ at 900 K, and the second set's often at heavier doping and lower temperature too. Those values hang on the overlap, and on giving electrons and holes the same relaxation time. r²SCAN can close a real gap. In our DFT code and without spin–orbit coupling, HSE06 gives these bands no gap.", "The bands have an overlap of 0.41 eV, against an overlap of 0.42 eV without spin–orbit coupling. A narrow gap or an overlap can change much with the method, and these results with it. The 4f electrons of Dy are held in the core. That leaves out their moments, which would scatter the carriers, and their levels, which may lie in the gap and trap them.", "Within 0.3 eV of their bottom, the conduction bands have minima at a point near k = (0.39, 0, 0) (6 valleys), at a point near k = (0, 0, 0.27) (2 valleys, 0.05 eV higher) and at a point near k = (0.49, 0.02, 0.21) (6 valleys, 0.23 eV higher). Here k is in the reciprocal axes of the conventional cell. Valleys with a barrier of under 15 meV between them count as one.", "If the real crystal has a gap, even HSE06 may leave it too narrow or closed, since the structure was relaxed without one, which can move the bonds that set it.", "The undoped values hang on the overlap, and the coefficient above all on the assumption that electrons and holes have the same relaxation time. At 300, 600 and 900 K the two sets disagree even in its sign, so the bands alone don't settle it.", "The highest power factor is sought among the dopings of 10¹⁷ to 10²¹ per cm³ that give the coefficient the carriers' own sign, and leave the Fermi level within 0.5 eV of the overlap. At 300, 600 and 900 K it is still rising at one of those limits. At 300, 600 and 900 K its coefficient is under 100 μV/K in size, so the carriers' own conduction of heat would leave a poor thermoelectric.", "The remaining notes are on the crystal's structure and ground state.", "Learned potentials relaxed some other structures of this formula and put them higher, and DFT didn't calculate them, so one may still be lower."]}, "run_times": {"this_property": ["VASP, r²SCAN single point, 2 runs (6 atoms): 27 s (48 k-points, light settings) and 3.2 min (486 k-points) on 4 vCPUs (Intel Xeon).", "VASP, r²SCAN single point with band energies, 2 runs (6 atoms, 486 k-points): 98 s (bands at 14 k-points) and 7.7 min (bands at 383 k-points) on 16 vCPUs (AMD EPYC).", "VASP, r²SCAN+SOC single point with band energies, 4 runs (6 atoms, 600 k-points): from 25 min (bands at 36 k-points) to 51 min (bands at 202 k-points) on 16 vCPUs, summing to 2.7 h.", "BoltzTraP2, band interpolation and Boltzmann transport (6 atoms, 20 bands, 704 irreducible k-points): 34 s on 4 vCPUs (Intel Xeon).", "BoltzTraP2, band interpolation and search for valleys (6 atoms, 20 bands, 704 irreducible k-points): 30 s on 4 vCPUs (Intel Xeon).", "Together these used 46 vCPU-hours."]}}